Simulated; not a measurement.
{"formula": "Ho2OSeF2", "space_group": "P6_3/m", "property": "orbital make-up of the electronic states", "method": {"name": "r²SCAN, with Löwdin's projections of the states", "program": "our DFT code", "known_error": "In our tests on 61 crystals, our DFT code and VASP agreed within 0.05 eV on a centre and 1 point on a share nine times in ten, but another choice of orbitals often changes a share by 10 to 60% of itself, and typically moves a centre by 0.1 eV, or by 0.3 for an early metal's d and 0.7 for a metal's p."}, "notes": ["Our DFT code projects the states on free atoms' orbitals, made orthogonal by Löwdin's method, and our own script averages over energy, so counts and shares are approximate.", "A shell's centre is the mean energy of the middle 80% of its filled states, over all its element's atoms, and its marks are the means around their 10% and 90% points. Its count includes its share of the bonds, so a formally empty shell has one too.", "What a shell has below the lowest energy that is counted, as in the 2s bands of N, O and F, is left out, so its count can be short.", "Energies are from the valence-band top, and states are counted down to −12 eV. A shell may have gaps between its marks, so its centre is a mean and needn't be a level. Weight in a distant band can pull a mark far out, and the centre too.", "The shares of the highest filled and the lowest empty state are means over any states that are degenerate with them. Those within 0.3 eV can differ, since a flatter band nearby can outweigh that state.", "The rest of the states lies in shells that aren't named, such as most elements' outer s, or in no orbital, as between the atoms. Most metals' empty p shells aren't projected on, so their neighbours' counts and shares take in part of that weight.", "The d shell of Ho is wide enough to take in part of the neighbours' states, so its weight in the filled states can be too high.", "These states are calculated without spin–orbit coupling, which would split Se 4p.", "The remaining notes are on the crystal's structure and ground state.", "Ho is calculated as trivalent, with its 4f electrons held in the core, so their moment and levels are left out. Its PAW file is pslibrary's, regenerated with an added f projector that was set by agreement with VASP.", "The gap in r²SCAN is usually too narrow, but the 4f levels that are left out, above all Pr's and Tb's, can really lie inside a wide gap, and make the real one narrower still."], "values": {"filled_shells": {"Ho 5d": {"electrons_per_atom": 1.3, "centre_eV": -4.02, "lower_mark_eV": -8.7, "upper_mark_eV": -0.8}, "O 2p": {"electrons_per_atom": 4.9, "centre_eV": -3.05, "lower_mark_eV": -4.0, "upper_mark_eV": -1.4}, "Se 4p": {"electrons_per_atom": 4.7, "centre_eV": -1.37, "lower_mark_eV": -3.3, "upper_mark_eV": -0.3}, "F 2p": {"electrons_per_atom": 5.6, "centre_eV": -5.82, "lower_mark_eV": -7.0, "upper_mark_eV": -4.6}}, "shares_within_0.3_eV_of_the_valence_band_top_percent": {"Se 4p": 71, "O 2p": 15, "Ho 5d": 9, "F 2p": 2, "the rest": 3}, "shares_within_0.3_eV_of_the_conduction_band_bottom_percent": {"Ho 5d": 77, "O 2p": 3, "F 2p": 2, "Se 4p": 1, "the rest": 17}, "shares_of_the_highest_filled_state_percent": {"Se 4p": 79, "O 2p": 10, "Ho 5d": 9, "F 2p": 1, "the rest": 1}, "shares_of_the_lowest_empty_state_percent": {"Ho 5d": 71, "O 2p": 5, "Se 4p": 2, "F 2p": 1, "the rest": 21}}, "structure": {"cell": {"a": 13.227, "c": 3.692}, "sites": [["Ho", "6h", 0.0553, 0.2886, 0.25], ["Ho", "6h", 0.1165, 0.6028, 0.25], ["O", "6h", 0.4265, 0.0143, 0.25], ["Se", "6h", 0.4872, 0.2809, 0.25], ["F", "6h", 0.0662, 0.752, 0.25], ["F", "6h", 0.207, 0.1057, 0.25]], "relaxed_in": "r²SCAN", "starting_structure": "a calculated one from the Materials Project"}, "ground_state": {"method": "r²SCAN", "program": "our DFT code", "energy_above_hull_meV_per_atom": 0, "magnetic_order_without_4f_moments": "none"}, "run_times": {"this_property": ["Our DFT code, r²SCAN single point with density of states (36 atoms, 63 k-points, 375-point k-mesh for the density of states): 63 s on 16 vCPUs (AMD EPYC)."]}}